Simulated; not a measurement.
{"formula": "BaAl2O4", "space_group": "P6_322", "property": "elastic stiffness", "method": {"name": "r²SCAN, from the stresses under strains of about 1% with the atoms relaxed, at 0 K", "program": "dft", "known_error": "In our tests of r²SCAN on semiconductors and insulators without moments, the bulk modulus was typically 6% from the measured one (167 crystals), and the shear modulus 4%, mostly too high (57)."}, "notes": ["The constants are the independent ones, in Voigt's notation, with x along a and y in the plane of a and b.", "The first three moduli are a polycrystal's, as Hill's means of Reuss's and Voigt's bounds, and they give the sound speeds and the Debye temperature. The hydrostatic bulk modulus is a single crystal's, in the limit of zero pressure. The minimum conductivity is Cahill's estimate of what vibrations alone would carry in the same solid fully disordered, at high temperature, and isn't the crystal's.", "An elastically stable crystal can still have unstable vibrations.", "The remaining notes are on the crystal's structure and ground state.", "The gap in r²SCAN is typically 20 to 30% too narrow, by our tests."], "structure": {"cell": {"a": 5.204, "c": 8.895}, "sites": [["Ba", "2b", 0, 0, 0.25], ["Al", "4f", "1/3", "2/3", 0.0541], ["O", "2c", "1/3", "2/3", 0.25], ["O", "6g", 0.6464, 0, 0]], "relaxed_in": "r²SCAN", "starting_structure": "a calculated one from the Materials Project"}, "values": {"bulk_modulus_GPa": 93.9, "shear_modulus_GPa": 39.9, "young_modulus_GPa": 105, "poisson_ratio": 0.31, "elastically_stable": true, "elastic_constants_GPa": {"C11": 147, "C12": 66.8, "C13": 50.4, "C33": 224, "C44": 28.1}, "density_g_per_cm3": 4.06, "hydrostatic_bulk_modulus_GPa": 93.1, "bulk_modulus_bounds_GPa": [93.1, 94.8], "shear_modulus_bounds_GPa": [37.2, 42.6], "universal_anisotropy_index": 0.75, "bulk_over_shear_modulus": 2.35, "young_moduli_along_x_y_z_GPa": [113, 113, 201], "linear_compressibilities_along_x_y_z_per_TPa": [4.06, 4.06, 2.63], "longitudinal_sound_speed_km_per_s": 6.02, "transverse_sound_speed_km_per_s": 3.13, "mean_sound_speed_km_per_s": 3.51, "debye_temperature_K": 424, "minimum_lattice_thermal_conductivity_W_per_m_K": 1.1}, "measured": ["Measured on BaAl2O4 (P63): Debye temperature 428 K (polycrystal, calorimetric, relaxation calorimetry).", "Measured on BaAl2O4 (P63): density 3.99 g/cm³."], "ground_state": {"method": "r²SCAN", "program": "dft", "energy_above_hull_meV_per_atom": 0, "magnetic_order": "none"}, "notes_on_the_results": {"notes": ["The remaining notes are on the crystal's structure and ground state.", "The crystal's relaxation began in space group C2 with 14 atoms in the primitive cell, and ended within 0.03 Å of the higher symmetry of space group P6_322."]}, "run_times": {"this_property": ["r²SCAN relaxation in a fixed cell for the elastic constants, 9 runs (14 atoms, 96 k-points): from 8 s (1 step) to 36 s (6 steps) on 16 vCPUs (AMD EPYC), summing to 3.1 min."]}}